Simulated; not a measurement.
{"formula": "CuNb2O6", "space_group": "Pbcn", "property": "surface energy and band edges", "of": {"face": "(1 0 0)", "termination": "half a plane of Cu, with O at 1.19 Å beneath it as cut"}, "method": {"name": "r²SCAN on a slab, with HSE06 for the band edges that are marked so", "program": "dft", "known_error": "Magnets with a gap are untested, and on ten faces of other crystals ionisation energies were on average 0.8 eV too low in r²SCAN and 0.4 eV off in HSE06, and up to 1.7 and 1.1 too low."}, "notes": ["The slab was started in the crystal's magnetic order, and no other was tried at the face.", "The band edges are the crystal's own, and leave out the face's states in the gap.", "The moments are sizes, for each element's outermost atoms, however deep those lie. Each is within a sphere whose radius is about 0.4 of its atom's shortest bond, so a change in that bond at the face changes the value by that alone.", "The cut leaves half of one plane on each side, and a face that ends in a whole plane can have very different values.", "The cut breaks 20.8 Cu–O (1.94 to 2.44 Å) bonds per nm², for the two new faces together.", "The slab's atoms weren't shaken in DFT, so any distortion that orders the orbitals at the face may have been missed. In our tests with a U on six faces whose ions have a choice of orbitals, shaking lowered two surface energies, by 12 and 23%.", "The slab is bare and stoichiometric. A learned potential (PET-OMat) chose its cut and starting positions, from which r²SCAN relaxed it, with its middle held. A reconstruction may have been missed.", "The remaining notes are on the crystal's structure and ground state.", "r²SCAN can choose the wrong magnetic order, or give one to a crystal that really has none."], "caution": "Some of these results are doubtful; see the notes after them.", "structure": {"cell": {"a": 14.133, "b": 5.605, "c": 5.138}, "sites": [["Cu", "4c", 0, 0.1694, 0.25], ["Nb", "8d", 0.1594, 0.3151, 0.7106], ["O", "8d", 0.0843, 0.09, 0.8449], ["O", "8d", 0.0919, 0.399, 0.3918], ["O", "8d", 0.2408, 0.3687, 0.0366]], "relaxed_in": "r²SCAN", "starting_structure": "a measured one from the Crystallography Open Database", "slab": {"atoms": 72, "thickness_A": 28.3, "surface_cell": {"a": 5.14, "b": 5.6, "gamma": 90.0}}}, "values": {"surface_energy_J_per_m2": 0.78, "ionisation_energy_eV": 6.86, "electron_affinity_eV": 5.45, "ionisation_energy_hse06_eV": 8.06, "electron_affinity_hse06_eV": 4.27, "gap_at_face_eV": 1.1, "filled_surface_states_above_valence_top_eV": 0.31, "tensile_surface_stress_averaged_over_directions_N_per_m": -2.0, "outer_atoms_move_out_from_slab_middle_A": {"Cu": -0.81}, "moment_within_spheres_of_topmost_atoms_μB": {"Cu": 0.63}, "their_moment_within_spheres_in_the_crystal_μB": {"Cu": 0.69}}, "ground_state": {"method": "r²SCAN", "program": "dft", "energy_above_hull_meV_per_atom": 6, "magnetic_order": "antiferromagnetic"}, "notes_on_the_results": {"notes": ["Relaxing forms new Cu–O bonds of 2.04 Å in place of severed ones.", "It moves Cu atoms by up to 1.0 Å, so the values are of a face that has rearranged, and may no longer end as it was cut.", "The remaining notes are on the crystal's structure and ground state.", "Without a U, the gap in r²SCAN of a compound with moments on an open d shell can be several times too narrow."]}, "run_times": {"this_property": ["The learned potential PET-OMat, first guess at the structure, which DFT may not use (36 atoms): 11 s on 4 vCPUs (Intel Xeon).", "The learned potential PET-OMat, screening and relaxations of candidate slabs, 4 runs: from 3.1 min (at most 96 atoms, 1 face) to 15 min (at most 200 atoms, 9 faces) on 16 vCPUs (AMD EPYC), summing to 28 min.", "r²SCAN relaxation in a fixed cell, 8 runs (spin-polarised, cell with vacuum): from 3.2 min (36 atoms, 12 k-points, 10 steps) to 83 min (108 atoms, 10 k-points, 11 steps) on 16 vCPUs (AMD EPYC), summing to 4.7 h.", "r²SCAN relaxation in a fixed cell (108 atoms, 24 k-points, spin-polarised, cell with vacuum, 10 steps): 2.6 h on 32 vCPUs (AMD EPYC).", "r²SCAN single point, 14 runs (spin-polarised): from 41 s (36 atoms, 32 k-points) to 81 min (72 atoms, 44 k-points, cell with vacuum) on 16 vCPUs (AMD EPYC), summing to 2.4 h.", "r²SCAN single point (108 atoms, 44 k-points, spin-polarised, cell with vacuum): 44 min on 32 vCPUs (AMD EPYC).", "r²SCAN single point with band energies, 3 runs (spin-polarised, cell with vacuum): from 17 min (72 atoms, 16 k-points, bands at 38 k-points) to 48 min (108 atoms, 12 k-points, bands at 22 k-points) on 16 vCPUs (AMD EPYC), summing to 87 min.", "r²SCAN single point with band energies (36 atoms, 18 k-points, bands at 1 k-point, spin-polarised): 63 s on 4 vCPUs (AMD EPYC).", "HSE06 single point with band energies (36 atoms, 18 k-points, bands at 2 k-points, spin-polarised): 12 min on 16 vCPUs (AMD EPYC).", "HSE06 single point, 2 runs (spin-polarised, cell with vacuum): 13 min (36 atoms, 9 k-points) and 57 min (72 atoms, 3 k-points) on 16 vCPUs (AMD EPYC).", "HSE06 single point (72 atoms, 8 k-points, spin-polarised, cell with vacuum): 6.7 h on 32 vCPUs (AMD EPYC).", "r²SCAN relaxation in a fixed cell, with its SCF unconverged (108 atoms, 24 k-points, spin-polarised, cell with vacuum): 52 min on 32 vCPUs (AMD EPYC).", "r²SCAN relaxation in a fixed cell, out of memory (108 atoms, 24 k-points, spin-polarised, cell with vacuum): 11 s on 32 vCPUs (AMD EPYC).", "Together these used 516 vCPU-hours.", "These runs were for 4 cuts of its faces together."]}}